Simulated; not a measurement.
{"formula": "Cs4LaAc3S8", "space_group": "R-3m", "property": "refractive index and optical absorption", "method": {"name": "r²SCAN+rVV10 by independent particles, moved to HSE06's gap, without excitons, local fields, phonons or spin–orbit coupling", "program": "dft", "known_error": "In our tests on 54 crystals with direct gaps over 1.2 eV, it missed the refractive index measured below the gap by 3% on average, while Abbe numbers were about a quarter too high, and absorption near the edge was often only half the measured."}, "notes": ["r²SCAN+rVV10 misplaces the f levels of La, so the transitions from or to them are unreliable.", "The onsets share the error of HSE06's gap. In our tests on 150 semiconductors to which it gave 1 to 4 eV, HSE06 missed the measured gap by 0.3 eV on average, and was up to about 1 eV too narrow in ionic ones.", "The remaining notes are on the crystal's structure and ground state.", "The gap in r²SCAN+rVV10 is typically 20 to 30% too narrow, by our tests."], "caution": "Some of these results are doubtful; see the notes after them.", "structure": {"cell": {"a": 8.835, "c": 24.16}, "sites": [["Cs", "3a", 0, 0, 0], ["Cs", "9e", 0.5, 0, 0], ["La", "3b", 0, 0, 0.5], ["Ac", "9d", 0.5, 0, 0.5], ["S", "6c", 0, 0, 0.232], ["S", "18h", 0.1633, 0.8367, 0.5642]], "relaxed_in": "r²SCAN+rVV10", "starting_structure": "a calculated one from the Alexandria database"}, "values": {"refractive_index_at_long_wavelengths": 2.09, "electronic_permittivity": 4.35, "refractive_index_at_589_nm": 2.17, "refractive_index_at_589_nm_by_polarisation": {"across c": 2.2, "along c": 2.12}, "birefringence_at_long_wavelengths": 0.068, "birefringence_at_589_nm": 0.083, "abbe_number": 16, "onset_of_direct_absorption_at_1_per_μm_eV": 3.57, "onset_above_band_gap_eV": 0.08, "onset_of_direct_absorption_at_10_per_μm_eV": 3.84, "direct_absorption_at_589_nm_per_μm": 0, "efficiency_of_an_ideal_solar_cell_0.5_μm_thick_by_direct_absorption_percent": 1.0}, "ground_state": {"method": "r²SCAN+rVV10", "program": "dft", "energy_above_hull_meV_per_atom": 3, "magnetic_order": "none"}, "notes_on_the_results": {"notes": ["Every transition is moved up by 0.59 eV, which makes the least direct gap 3.50 eV, as in HSE06. That is also its band gap. The calculated cell is nearly 4 copies of a smaller one, whose bands it folds together, so the least direct gap here may be an indirect gap of that smaller cell.", "The transition across r²SCAN+rVV10's least direct gap, at Γ in this cell's folded zone, is forbidden or nearly so: its Kane energy 2|p|²/m is under 0.01 eV. The first transition at that point whose mean Kane energy is 1 eV or more lies 0.09 eV higher.", "The polarisations' onsets lie close together: their spread, from where one reaches 1 per μm to where all do, is 0.01 eV.", "Up to 11 eV, the mean ε₂, smoothed by 0.1 eV, has peaks of 3.5 at 4.7 eV, 4.0 at 5.2 eV and 6.8 at 7.1 eV.", "Spin–orbit coupling, which is left out, narrows the band gap by 0.08 eV, and may move the onsets by as much."]}, "run_times": {"this_property": ["HSE06 single point with band energies (16 atoms, 25 k-points, bands at 3 k-points): 21 s on 32 vCPUs (AMD EPYC).", "r²SCAN+rVV10 single point with independent-particle optics, 2 runs (16 atoms, 50 k-points): 93 s (1 k-point for the optics, 86 empty bands) and 22 min (142 empty bands, k·p interpolation between the k-points) on 4 vCPUs (Intel Xeon).", "Together these used 1.8 vCPU-hours."]}}